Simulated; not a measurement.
{"formula": "Tl2Cd2(SO4)3", "space_group": "P2_13", "property": "relaxed structure and ground state", "method": {"name": "BEEF-vdW", "program": "VASP 6.6.1", "in_general": "The crystal is relaxed with density functional theory in VASP, a plane-wave PAW code, using BEEF-vdW, a nonlocal van der Waals functional that was trained on molecules, solids and surfaces, with spin. DFT starts from a learned potential's guess (PET-MAD or PET-OMat) where that lies near the starting structure, and from the starting structure too where the guess goes far. A few collinear magnetic orders are tried wherever a moment survives, and the relaxation keeps the starting symmetry unless such an order lowers it. All this is at 0 K, for perfectly ordered crystals, without zero-point energy, spin–orbit coupling or a Hubbard U. VASP gives the energies, forces and stresses, and our own optimiser moves the atoms and the cell, with the stress corrected for the finite cutoff.", "caveats": ["Spin–orbit coupling, which is left out, may narrow this gap. In our tests on 202 insulators with thallium, pooled over methods from PBE and r²SCAN to hybrids and G₀W₀, it took 0.15 eV off the gap in the median, and up to 1.0."]}, "values": {"volume_Å3_per_atom": 15.94, "density_g_per_cm3": 5.06, "formation_energy_eV_per_atom": -1.338, "band_gap_eV": 4.0, "least_direct_gap_eV": 4.01, "magnetic_order": "none"}, "structure": {"cell": {"a": 10.659}, "sites": [["Tl", "4a", 0.0527, 0.0527, 0.0527], ["Tl", "4a", 0.8148, 0.8148, 0.8148], ["Cd", "4a", 0.3305, 0.3305, 0.3305], ["Cd", "4a", 0.5864, 0.5864, 0.5864], ["S", "12b", 0.0146, 0.2248, 0.3752], ["O", "12b", -0.0047, 0.5936, 0.1751], ["O", "12b", 0.0132, 0.0682, 0.74], ["O", "12b", 0.0279, 0.8138, 0.2229], ["O", "12b", 0.0864, 0.8536, 0.7517]], "relaxed_in": "BEEF-vdW", "starting_structure": "a measured one from the Crystallography Open Database", "before_relaxation": {"space_group": "P2_13", "cell": {"a": 10.421}, "sites": [["Tl", "4a", 0.0518, 0.0518, 0.0518], ["Tl", "4a", 0.8175, 0.8175, 0.8175], ["Cd", "4a", 0.3322, 0.3322, 0.3322], ["Cd", "4a", 0.5896, 0.5896, 0.5896], ["S", "12b", 0.0141, 0.2222, 0.3758], ["O", "12b", 0.0001, 0.5958, 0.1732], ["O", "12b", 0.0121, 0.061, 0.741], ["O", "12b", 0.038, 0.8161, 0.218], ["O", "12b", 0.0981, 0.8553, 0.747]]}}, "measured": ["Measured at 295 K: a = 10.421 Å (Guelylah et al., Acta Crystallographica C, 1996; COD 2005699). The relaxed volume is 7.0% larger. In the measured cell, the relaxed fractional coordinates put every atom within 0.14 Å of its measured place."], "notes_on_the_results": {"notes": ["Relaxed Tl₂Cd₂(SO₄)₃: space group P2_13, 76 atoms in the primitive cell, 15.94 Å³ per atom, 5.06 g/cm³", "Neighbours: Tl1 has 9 O (3 at 2.98, 3 at 3.14 and 3 at 3.36 Å) [6 more O at 3.77 to 3.86 Å]. Tl2 has 15 O at 3.00 to 3.54 Å. Cd1 and Cd2 have 6 O at 2.31 to 2.38 Å [CdO₆ octahedron, angles 82 to 100°]. S has 4 O (1 at 1.48, 2 at 1.49 and 1 at 1.50 Å). O1 has 1 S at 1.50 Å, 1 Cd at 2.31 Å (S–O–Cd 127°) and 2 Tl at 2.98 and 3.54 Å. O2 has 1 S at 1.49 Å, 1 Cd at 2.35 Å (S–O–Cd 154°) and 3 Tl (1 at 3.26, 1 at 3.36 and 1 at 3.52 Å). O3 has 1 S at 1.48 Å, 1 Cd at 2.38 Å (S–O–Cd 166°) and 2 Tl at 3.14 and 3.37 Å. O4 has 1 S at 1.49 Å, 1 Cd at 2.31 Å (S–O–Cd 140°) and 1 Tl at 3.00 Å. The shortest Tl–S distance is 3.59 Å.", "Formation energy: −1.338 eV per atom, from hcp Tl (space group P6_3/mmc), hcp Cd (space group P6_3/mmc), orthorhombic S₈ (space group Fddd) and O₂ molecules.", "Magnetism: no moments survive from a start with parallel spins.", "Band gap (BEEF-vdW): 4.00 eV, indirect, from a point near k = (0.17, 0, 0) to Γ. At their nearest, the two edges' k-points lie 0.10 Å⁻¹ apart. The least direct gap is 4.01 eV, at a point near k = (0.06, 0.06, 0.06). Spin–orbit coupling, which is left out, may narrow this gap. In our tests on 202 insulators with thallium, pooled over methods from PBE and r²SCAN to hybrids and G₀W₀, it took 0.15 eV off the gap in the median, and up to 1.0. Here k is in the reciprocal axes of the conventional cell."]}, "run_times": {"this_calculation": ["The learned potential PET-MAD, first guess at the structure, which DFT may not use (76 atoms): 19 s on 4 vCPUs (AMD EPYC).", "VASP, BEEF-vdW single point (76 atoms, 4 k-points, spin-polarised, light settings): 6.8 min on 32 vCPUs (AMD EPYC).", "The learned potential PET-OMat, finite-difference Hessian to precondition DFT's relaxation, 2 runs (76 atoms): 12 to 15 s each on 4 vCPUs (AMD EPYC).", "VASP, BEEF-vdW relaxation, 2 runs (76 atoms): 23 min (4 k-points, 6 steps) and 30 min (3×3×3 k-mesh, 3 steps) on 32 vCPUs.", "VASP, BEEF-vdW single point with band energies (76 atoms, 3×3×3 k-mesh, bands at 28 k-points): 56 min on 32 vCPUs (AMD EPYC).", "Together these used 62 vCPU-hours."]}}